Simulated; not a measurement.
{"formula": "TlU2Se6", "space_group": "Immm", "property": "orbital make-up of the electronic states", "method": {"name": "r²SCAN+rVV10, with Löwdin's projections of the states", "program": "our DFT code", "known_error": "In our tests on 61 crystals, our DFT code and VASP agreed within 0.05 eV on a centre and 1 point on a share nine times in ten, but another choice of orbitals often changes a share by 10 to 60% of itself, and typically moves a centre by 0.1 eV, or by 0.3 for an early metal's d and 0.7 for a metal's p."}, "notes": ["Our DFT code projects the states on free atoms' orbitals, made orthogonal by Löwdin's method, and our own script averages over energy, so counts and shares are approximate.", "A shell's centre is the mean energy of the middle 80% of its filled states, over all its element's atoms, and its marks are the means around their 10% and 90% points. Its count includes its share of the bonds, so a formally empty shell has one too.", "Energies are from the Fermi level, and states are counted down to −12 eV, or −17 for Tl 6s, Tl 6p, U 6d and Se 4p. A shell may have gaps between its marks, so its centre is a mean and needn't be a level. Weight in a distant band can pull a mark far out, and the centre too.", "In reality the 5f states of U are much changed by spin–orbit coupling and by correlation, which are left out, so their figures are only a rough guide.", "Densities of states are of both spins, and are converged to about 5%, except beside narrow peaks and in dips. Those at the Fermi level are averaged over about 0.1 eV, so beside a steep edge they take in its tail.", "The rest of the states lies in shells that aren't named, such as most elements' outer s, or in no orbital, as between the atoms. Most metals' empty p shells aren't projected on, so their neighbours' counts and shares take in part of that weight.", "The d shell of U is wide enough to take in part of the neighbours' states, so its weight in the filled states and at the Fermi level can be too high.", "These states are calculated without spin–orbit coupling, which would split Se 4p and Tl 6p.", "The remaining notes are on the crystal's structure and ground state.", "A partly filled 5f shell has several states in r²SCAN, and a calculation can end in one that is up to 0.1 eV per atom above the lowest, with another gap and another ranking of the magnetic orders.", "The ground state's moments on uranium are the spins alone, without the orbital moments that spin–orbit coupling brings. The real moments on uranium, and their order, may be quite different, or they may vanish.", "r²SCAN puts the filled 5f levels of uranium too high and the empty ones too low, which can close a gap.", "r²SCAN+rVV10 can give a metal moments that are too large, or that the real one lacks, and can choose the wrong order."], "caution": "The crystal's structure or ground state is in some doubt; see the notes after the results.", "structure": {"cell": {"a": 4.06, "b": 5.513, "c": 21.764}, "sites": [["Tl", "2a", 0, 0, 0], ["U", "4j", 0.5, 0, 0.3217], ["Se", "4i", 0, 0, 0.2278], ["Se", "8l", 0, 0.2459, 0.396]], "relaxed_in": "r²SCAN+rVV10", "starting_structure": "a calculated one from the Materials Project"}, "values": {"filled_shells": {"Tl 6s": {"electrons_per_atom": 1.9, "centre_eV": -4.84, "lower_mark_eV": -6.4, "upper_mark_eV": -1.6}, "Tl 6p": {"electrons_per_atom": 0.9, "centre_eV": null, "lower_mark_eV": null, "upper_mark_eV": -1.9}, "U 6d": {"electrons_per_atom": 2.5, "centre_eV": null, "lower_mark_eV": null, "upper_mark_eV": -1.7}, "U 5f": {"electrons_per_atom": 2.9, "centre_eV": -0.95, "lower_mark_eV": -2.6, "upper_mark_eV": -0.3}, "Se 4p": {"electrons_per_atom": 4.2, "centre_eV": -2.81, "lower_mark_eV": -5.0, "upper_mark_eV": -1.3}}, "states_at_the_fermi_level_per_eV_per_atom": 0.14, "mean_states_per_eV_per_atom_in_ranges_from_the_fermi_level": {"−1.5 to 0 eV": 0.62, "−0.3 to 0 eV": 0.29, "0 to 0.3 eV": 0.25, "0 to 1.5 eV": 0.88}, "shares_at_the_fermi_level_percent": {"U 5f": 53, "Se 4p": 40, "U 6d": 2, "the rest": 4}, "states_at_the_fermi_level_per_eV_per_atom_of_its_element": {"Tl 6s": 0.001, "Tl 6p": 0.002, "U 6d": 0.015, "U 5f": 0.33, "Se 4p": 0.082}}, "ground_state": {"method": "r²SCAN+rVV10", "program": "our DFT code", "energy_above_hull_meV_per_atom": 0, "magnetic_order": "antiferromagnetic", "kind_of_order_is_decided_in_this_method": false}, "notes_on_the_results": {"notes": ["Part of Tl 6p lies far down, among the s bands, which pull its lower mark down to −13.6 eV, and can pull its centre too, which comes out at −5.09 eV, so neither is given as a value.", "Part of U 6d lies far down, among the s bands, which pull its lower mark down to −12.9 eV, and can pull its centre too, which comes out at −4.48 eV, so neither is given as a value.", "Within 1.5 eV of the Fermi level the density of states, per eV and atom and averaged over about 0.1 eV, is highest (2.38) at +1.45 eV. Within 1.5 eV of the Fermi level it is lowest (0.13) at +0.05 eV.", "The remaining notes are on the crystal's structure and ground state.", "The magnetic order is undecided, since the lowest states are too close to rank with confidence.", "Spin–orbit coupling takes the ground state's density of states at the Fermi level from 0.14 to 0.21 per eV per atom."]}, "run_times": {"this_property": ["Our DFT code, r²SCAN+rVV10 single point with density of states (18 atoms, 189 k-points, 576-point k-mesh for the density of states, spin-polarised): 3.8 min on 16 vCPUs (AMD EPYC)."]}}